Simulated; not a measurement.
{"formula": "Rb3InS3", "space_group": "C2/m", "property": "dielectric response", "method": {"name": "r²SCAN perturbation theory for the field, and r²SCAN+rVV10 finite displacements for the vibrations, at 0 K", "program": "dft", "known_error": "In our tests against measurements, in r²SCAN, electronic permittivities of main-group and closed-shell compounds were typically 4% too high (65 crystals), and static ones under 20 were 4% off (85, mostly measured at room temperature)."}, "notes": ["The indices and the reflectance, at normal incidence, hold well below the gap and above the vibrations, and the polarisability is by Clausius and Mossotti's relation. A single permittivity is a mean over directions, and the single index and the reflectance follow from the mean electronic permittivity. The principal indices are listed lowest first, and the birefringence is their spread.", "Tensors have x along a and y in the plane of a and b, and a Born tensor is that of the atom at its site's listed position, with a row for each direction of the field. An element's sites are numbered in the structure's order.", "The listed frequencies are harmonic, at Γ and transverse, with each degenerate set given once. Stability away from Γ wasn't calculated.", "The remaining notes are on the crystal's structure and ground state.", "The gap in r²SCAN+rVV10 is typically 20 to 30% too narrow, by our tests."], "values": {"static_permittivity": 6.92, "electronic_permittivity": 3.38, "ionic_permittivity": 3.54, "refractive_index": 1.84, "principal_refractive_indices": [1.768, 1.844, 1.899], "birefringence": 0.131, "reflectance_below_the_gap": 0.087, "electronic_polarisability_Å3_per_formula_unit": 24.6, "static_permittivity_tensor": [[6.47, 0, 0.52], [0, 7.42, 0], [0.52, 0, 6.87]], "electronic_permittivity_tensor": [[3.35, 0, 0.24], [0, 3.4, 0], [0.24, 0, 3.38]], "born_charges_e": [{"site": "Rb1", "mean": 1.21, "tensor": [[1.07, 0, -0.02], [0, 1.26, 0], [-0.05, 0, 1.31]]}, {"site": "Rb2", "mean": 1.11, "tensor": [[1.16, 0, -0.07], [0, 1.18, 0], [0.01, 0, 0.98]]}, {"site": "Rb3", "mean": 1.15, "tensor": [[1.34, 0, 0.03], [0, 0.95, 0], [0, 0, 1.16]]}, {"site": "In", "mean": 2.22, "tensor": [[2.16, 0, 0.79], [0, 2.3, 0], [0.81, 0, 2.2]]}, {"site": "S1", "mean": -1.94, "tensor": [[-2.17, 0, -0.08], [0, -1.35, 0], [-0.16, 0, -2.31]]}, {"site": "S2", "mean": -1.87, "tensor": [[-1.78, -0.38, -0.33], [-0.31, -2.17, -0.26], [-0.31, -0.3, -1.67]]}], "infrared_active_frequencies_cm-1": [54, 57, 60, 65, 71, 78, 96, 96, 108, 116, 124, 143, 155, 160, 264, 278, 326, 331], "permittivity_that_each_adds": [0.4, 0.02, 0.09, 0.0, 0.16, 0.04, 0.45, 0.39, 0.14, 0.0, 0.09, 0.38, 0.52, 0.23, 0.24, 0.16, 0.07, 0.18], "other_optical_frequencies_cm-1": [41, 49, 53, 59, 61, 63, 78, 79, 81, 95, 102, 111, 130, 134, 140, 140, 174, 246, 313, 329, 338], "highest_polar_longitudinal_frequency_cm-1": 359}, "structure": {"cell": {"a": 8.958, "b": 13.479, "c": 7.861, "beta": 101.36}, "sites": [["Rb", "4g", 0, 0.1768, 0], ["Rb", "4h", 0, 0.2465, 0.5], ["Rb", "4i", 0.3887, 0, 0.1458], ["In", "4i", 0.176, 0, 0.6486], ["S", "4i", 0.1013, 0, 0.3213], ["S", "8j", 0.199, 0.351, 0.2228]], "relaxed_in": "r²SCAN+rVV10", "starting_structure": "a calculated one from the Materials Project"}, "ground_state": {"method": "r²SCAN+rVV10", "program": "dft", "energy_above_hull_meV_per_atom": 0, "magnetic_order": "none"}, "notes_on_the_results": {"notes": ["Of the 3.54 that the ions add to the mean permittivity, 0.52 comes from the vibration at 155 cm⁻¹ (kinetic energy 87% S), 0.45 from that at 96 cm⁻¹ (67% Rb, 20% S and 13% In) and 0.40 from that at 54 cm⁻¹ (66% Rb and 24% S). The polar vibrations' mean frequency, weighted by what each adds and taken over inverse squares, is 98 cm⁻¹.", "The lowest optical vibration's kinetic energy is 91% Rb, and the highest one's 89% S and 11% In.", "The structure's symmetry forbids piezoelectricity."]}, "run_times": {"this_property": ["r²SCAN+rVV10 finite-difference Γ-point phonons with their ground state (14 atoms, 36 k-points): 2.0 min on 16 vCPUs (AMD EPYC).", "r²SCAN DFPT permittivity and Born charges with their ground state (14 atoms, 36 k-points, further k-points of its own for the field's response): 16 s on 16 vCPUs (AMD EPYC).", "Together these used 37 vCPU-minutes."]}}